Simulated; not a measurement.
{"formula": "NdRhSi2", "space_group": "Cmcm", "property": "electron–phonon coupling and superconductivity", "method": {"name": "Harmonic phonons and their coupling to the electrons by linear response in r²SCAN, without spin–orbit coupling, and then the isotropic Eliashberg equations, with an assumed μ* of 0.13, the conventional value (arXiv:cond-mat/9604124), which we take at the phonons' root mean square energy", "program": "our DFT code", "known_error": "In our tests on 39 superconductors it gave 0.3 to 5.5 times the measured transition temperature, and typically 1.3 times, on 20 its λ was typically 1.5 times the value inferred from experiment, and a few metals that hardly superconduct, or don't, got transitions of up to 12 K, but no crystal in those tests has 4f moments."}, "notes": ["The mesh of phonons stands for a supercell 13 Å wide. The electrons' smearing of 0.4 eV, with which the phonons were calculated, can hide a weak charge-density wave. For the sums over the Fermi surface, the phonons and their coupling were interpolated onto a much denser mesh.", "The 4f moments of Nd, which would break the pairs and could remove any transition, are left out.", "Our own script gets the gap at 0 K, which is Δ and not 2Δ, from the isotropic transition by Mitrović's fit, the coherence length from that gap, and the penetration depth from λ and the plasma energy, as means over directions for a crystal without defects.", "The remaining notes are on the crystal's structure and ground state.", "Nd is calculated as trivalent, with its 4f electrons held in the core, so their moment and levels are left out. Its PAW file is pslibrary's, regenerated with an added f projector that was set by agreement with VASP."], "caution": "Some of these results are doubtful; see the notes after them.", "structure": {"cell": {"a": 4.26, "b": 16.739, "c": 4.175}, "sites": [["Nd", "4c", 0, 0.1052, 0.25], ["Rh", "4c", 0, 0.3198, 0.25], ["Si", "4c", 0, 0.4602, 0.25], ["Si", "4c", 0, 0.7505, 0.25]], "relaxed_in": "r²SCAN", "starting_structure": "a calculated one from the Materials Project"}, "values": {"electron_phonon_coupling_lambda": 0.68, "lambda_by_the_element_that_moves": {"Nd": 0.19, "Rh": 0.22, "Si": 0.26}, "three_lowest_branches_share_of_lambda_percent": 33, "most_strongly_coupled_share_of_the_zone_that_gives_half_of_lambda_percent": 42, "superconducting_temperature_without_4f_moments_K": 3.9, "superconducting_temperature_at_other_mu_star_without_4f_moments_K": {"0.10": 5.3, "0.16": 2.6}, "superconducting_temperature_anisotropic_without_4f_moments_K": 3.9, "superconducting_temperature_by_mcmillans_formula_without_4f_moments_K": 4.4, "superconducting_temperature_by_allen_and_dynes_formula_without_4f_moments_K": 4.5, "superconducting_gap_without_4f_moments_meV": 0.6, "gap_spread_without_4f_moments_percent": 30, "london_penetration_depth_without_4f_moments_nm": 52, "coherence_length_without_4f_moments_nm": 130, "sommerfeld_coefficient_with_phonon_enhancement_mJ_per_K2_per_mol_of_formula_units": 6.6, "states_of_both_spins_at_fermi_level_per_eV_per_atom": 0.42, "plasma_energy_eV": 4.9, "root_mean_square_fermi_speed_1e6_m_per_s": 0.64, "coupling_weighted_logarithmic_mean_phonon_energy_meV": 16, "coupling_weighted_root_mean_square_phonon_energy_meV": 22, "lambda_times_mean_square_phonon_energy_meV2": 330, "phonon_energy_below_which_half_of_lambda_lies_meV": 14, "highest_phonon_energy_meV": 47}, "ground_state": {"method": "r²SCAN", "program": "our DFT code", "energy_above_hull_meV_per_atom": 6, "magnetic_order_without_4f_moments": "none"}, "notes_on_the_results": {"notes": ["The density of states is averaged over much less than 0.1 eV, and a mean over that range differs from it.", "The anisotropic transition temperature is from equations that let the gap vary over the Fermi surface, and follow the density of states away from the Fermi level. At a quarter of that temperature, the middle 90% of the states at the Fermi level have gaps of 0.51 to 0.69 meV, a spread of 30% of their mean.", "With an eighth of the points on the mesh for the Fermi surface, λ comes out within 1%, and the transition within 0.1 K. The full mesh's density of states is within 3% of the converged one. The phonons' own mesh wasn't refined. The phonons were calculated directly at none of the wavevectors that would double the primitive cell, so an instability there could be missed."]}, "run_times": {"this_property": ["Our DFT code, r²SCAN single point, 2 runs (8 atoms): 14 s (64 k-points) and 22 s (576 k-points) on 4 vCPUs (Intel Xeon).", "Our DFT code, r²SCAN relaxation, 2 runs (8 atoms, 4 steps): 7 s (280 k-points) and 10 s (576 k-points) on 16 vCPUs (AMD EPYC).", "Our DFT code, r²SCAN DFPT electron–phonon coupling with its ground state, Boltzmann resistivity and Eliashberg equations (8 atoms, 405 k-points, 15-point q-mesh, 7,680-point fine k- and q-mesh): 20 min on 60 vCPUs (Intel Xeon).", "Together these used 20 vCPU-hours."]}}